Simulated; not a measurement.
{"formula": "CaLa14Sc", "space_group": "P4/mmm", "property": "Bader charges", "method": {"name": "r²SCAN, with Bader's analysis of the density", "program": "our DFT code", "known_error": "In our tests on over 100 crystals, our DFT code's and VASP's mean charges of an element differed by 0.01 e in the median, and by about 0.3 e at most, in perchlorates, where our DFT code's match a calculation with all the electrons."}, "notes": ["Sites are numbered by element in the order of the structure's list, and are given only where an element's atoms differ by 0.05 e or more.", "A Bader charge is not an oxidation state: in a salt it's usually smaller, and in an alloy it also counts how the atoms share the space.", "Our own script averages the atoms' charges, and gives any maximum of the density on a bond between two like atoms of a non-metal or metalloid to those atoms.", "Electrons between the atoms, as in an electride, count as an atom's unless the density has a maximum there."], "caution": "The crystal's structure or ground state is in some doubt; see the notes after the results.", "values": {"mean_charges_e": {"Ca": 1.0, "La": -0.05, "Sc": -0.34}, "charges_of_unlike_sites_e": {"La1": 0.0, "La2": -0.05, "La3": 0.05, "La4": -0.1, "La5": -0.06}, "mean_basin_volumes_Å3": {"Ca": 19.9, "La": 39.0, "Sc": 34.7}}, "structure": {"cell": {"a": 7.534, "c": 10.594}, "sites": [["Ca", "1a", 0, 0, 0], ["La", "1b", 0, 0, 0.5], ["La", "1d", 0.5, 0.5, 0.5], ["La", "2e", 0, 0.5, 0.5], ["La", "2f", 0, 0.5, 0], ["La", "8r", 0.2583, 0.2583, 0.2518], ["Sc", "1c", 0.5, 0.5, 0]], "relaxed_in": "r²SCAN", "starting_structure": "a calculated one from the Alexandria database"}, "ground_state": {"method": "r²SCAN", "program": "our DFT code", "energy_above_hull_meV_per_atom": 14, "magnetic_order": "antiferromagnetic"}, "notes_on_the_results": {"notes": ["The remaining notes are on the crystal's structure and ground state.", "Only some starts reach its moments, and DFT often gives such a metal moments that the real one lacks, so this one's may not be real."]}, "run_times": {"this_property": ["Our DFT code, r²SCAN single point with Bader charges (32 atoms, 196 k-points, spin-polarised): 9.6 min on 16 vCPUs (Intel Xeon)."]}}